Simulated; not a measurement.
{"formula": "MgAg3Zn2", "space_group": "P4/mmm", "property": "optical response and colour of a metal", "method": {"name": "r²SCAN", "program": "dft", "known_error": "In our tests on 21 metals, its reflectance near 633 nm missed the measured one by 4 percentage points in the median, but by 19 to 28 in copper, TiN and AuAl₂, and in an earlier test by 38 in VN."}, "notes": ["The spectrum is that of independent particles, without local fields or spin–orbit coupling. The free electrons' damping isn't calculated, but taken as 0.1 eV. The transitions between bands are smeared by 0.1 eV, and their lifetimes, which would smooth peaks and dips, are left out.", "A reflectance is a flat surface's at normal incidence, and the colour is that of its mirror reflection in daylight. They and ε are means over polarisations. The film is free-standing and has that mean ε, and the sunlight is AM1.5G. The sphere is far smaller than the wavelength, and a value for a range is a mean over photon energy. The dip is the lowest clear local minimum from 390 to 750 nm, and its place is only rough.", "r²SCAN puts the filled d bands of Ag too high, so any transitions from them begin too low, in a true metal by some tenths of an eV.", "The lowest plasmon is taken as the first energy at which ε₁ rises through zero with an ε₂ under 2, or under 5 if that zero is sharp. The strongest peak of energy loss can lie far higher."], "values": {"unscreened_plasma_energy_of_free_electrons_eV": 8.5, "least_unscreened_plasma_energy_over_polarisations_eV": 7.5, "polarisation_of_plasmon_and_onset": "across c", "lowest_plasmon_eV": 7.52, "interband_onset_eV": null, "reflectance_percent": {"450 nm": 61, "550 nm": 55, "633 nm": 79, "650 nm": 83}, "permittivity_at_633_nm": {"ε1": -11, "ε2": 5.2}, "dip_in_reflectance": {"wavelength_nm": 540, "reflectance_percent": 55}, "interband_ε2": {"0.5 eV": 76, "0.75 eV": 24, "1 eV": 9.0, "1.25 eV": 4.4, "1.5 eV": 3.3, "2 eV": 4.9, "3 eV": 12, "5 eV": 2.5}, "plasmonic_quality_−ε1/ε2_at_633_nm": 2.0, "colour_CIELAB": {"L*": 82, "a*": 12, "b*": -1, "C*": 12}, "sunlight_absorbed_by_an_opaque_piece_percent": 19, "daylight_through_a_10_nm_film_percent": 39, "width_of_hyperbolic_range_eV": 0.0, "absorption_of_a_small_sphere_in_water_um2_per_um3": {"400 to 700 nm": 19, "700 to 1350 nm": 1.0}, "mean_interband_ε2_from_800_to_2500_nm": 18}, "structure": {"cell": {"a": 3.21, "c": 9.497}, "sites": [["Mg", "1a", 0, 0, 0], ["Ag", "1d", 0.5, 0.5, 0.5], ["Ag", "2h", 0.5, 0.5, 0.1829], ["Zn", "2g", 0, 0, 0.3395]], "relaxed_in": "r²SCAN", "starting_structure": "a calculated one from the Alexandria database"}, "ground_state": {"method": "r²SCAN", "program": "dft", "energy_above_hull_meV_per_atom": 13, "magnetic_order": "none"}, "notes_on_the_results": {"notes": ["The free electrons' plasma energy is 8.50 eV (9.0 across c and 7.5 along c). The plasmon is given for light polarised across c, where the crystal conducts best. With the transitions between bands, the lowest plasmon lies at 7.52 eV, where that polarisation's ε₁ rises through zero and ε₂, with the free electrons' part, is 1.9. By axis, the lowest plasmons are: 7.52 eV across c and 7.37 eV along c.", "Up to 8 eV, the mean ε₂ of the transitions between bands has a local peak of 13 at 2.6 eV. For light polarised across c, the ε₂ of the transitions between bands is already over 1 at 0.3 eV, the lowest energy that is looked at, so no onset is given. A clear window, in which it stays under 1 just above the plasmon, is looked for only where the plasmon lies under 5 eV.", "Between 0.5 and 5 eV, a small sphere of it in water absorbs with its most prominent peak at 4.72 eV, where its cross-section for each volume is 194 μm² per μm³ and ε is −3.2 + 2.5i. The sphere's plasmon needs ε₁ near −3.5 and a small ε₂.", "From 7.37 eV to 7.51 eV, ε₁ is negative for one polarisation and positive for another. But to count as hyperbolic it has to be larger in size than ε₂ in both, and no such range is 0.05 eV wide. Within that stretch it comes nearest at 7.43 eV, where ε is −0.06 + 1.9i across c and 0.06 + 1.9i along c."]}, "run_times": {"this_property": ["r²SCAN single point with independent-particle optics (6 atoms, 588 k-points, 147-point k-mesh for the optics, 77 bands, k·p interpolation between the k-points): 28 s on 4 vCPUs (AMD EPYC)."]}}